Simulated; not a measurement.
{"material": "amorphous Ge₄₇S₅₃", "nominal_atomic_percent": {"Ge": 47.0, "S": 53.0}, "how_its_cells_were_made": "A learned potential (a NEP) cooled 6 melts of about 100 atoms (starting temperature 1200 K) at 0.7 K/ps, under 0.3 GPa, and another, PET-MAD, annealed them. VASP, in r²SCAN+rVV10 without spin, then relaxed each glass's atoms and volume at 0 K. The melts were cooled under a load, which was chosen to bring six trial glasses near their measured densities. So fast a quench leaves more disorder than a real glass has, and the composition may really crystallise or unmix.", "cell": "Number 4 of 6. One cell's values scatter about the glass's.", "atoms_in_the_cell": {"Ge": 47, "S": 53}, "structure": {"method": "A learned potential's quench, last relaxed in r²SCAN+rVV10 by our DFT code.", "cubic_cell_side_angstrom": 13.317, "positions_angstrom": {"Ge": [[6.57, 6.0, 7.55], [6.17, 8.58, 7.59], [12.38, 10.27, 1.03], [12.9, 0.18, 4.42], [7.78, 6.37, 11.51], [8.66, 9.72, 4.59], [5.59, 6.8, 12.72], [5.93, 11.31, 4.53], [0.13, 3.34, 9.27], [10.53, 6.3, 9.38], [8.12, 5.01, 1.93], [3.8, 8.32, 3.51], [1.09, 6.74, 5.02], [3.66, 6.14, 5.53], [12.91, 5.18, 0.47], [8.36, 3.14, 11.99], [1.78, 6.27, 1.21], [1.8, 11.17, 7.98], [12.15, 1.94, 1.66], [9.48, 0.13, 0.13], [2.78, 10.43, 4.74], [3.67, 0.5, 0.81], [9.02, 0.4, 4.71], [12.14, 5.25, 11.22], [11.9, 9.68, 10.36], [0.14, 13.2, 12.25], [8.92, 1.34, 9.39], [1.29, 3.61, 6.02], [11.46, 11.56, 7.14], [3.35, 7.08, 9.09], [6.82, 12.15, 2.33], [4.6, 3.47, 13.01], [10.81, 7.26, 2.51], [3.84, 4.73, 1.65], [10.33, 11.73, 1.77], [10.64, 7.49, 6.16], [6.54, 2.6, 7.51], [9.96, 11.46, 10.44], [7.22, 0.06, 12.21], [5.26, 4.27, 8.93], [3.92, 8.68, 12.9], [8.96, 5.11, 7.64], [3.99, 9.79, 10.69], [6.54, 11.59, 8.96], [6.22, 3.61, 4.06], [1.73, 10.86, 1.49], [1.06, 0.36, 7.37]], "S": [[11.64, 3.11, 10.6], [10.04, 5.43, 5.66], [3.62, 1.74, 12.1], [12.11, 0.51, 6.73], [12.74, 3.83, 7.23], [12.91, 11.43, 9.05], [2.36, 12.12, 13.0], [1.38, 7.76, 2.89], [5.76, 6.14, 1.62], [7.8, 11.22, 11.19], [7.77, 11.83, 5.68], [6.66, 2.91, 0.34], [4.5, 11.85, 10.19], [6.24, 9.12, 4.45], [11.94, 7.5, 8.02], [5.98, 5.73, 5.32], [4.24, 11.75, 5.91], [5.84, 1.84, 5.56], [11.64, 8.17, 0.62], [11.77, 8.24, 4.33], [10.15, 2.23, 0.69], [5.69, 12.33, 0.36], [11.83, 2.19, 3.81], [9.54, 12.44, 8.41], [12.93, 10.78, 12.22], [9.19, 5.28, 12.89], [0.41, 3.09, 0.57], [7.83, 0.74, 2.7], [6.55, 0.82, 9.0], [5.46, 8.2, 9.98], [1.94, 7.66, 12.76], [3.9, 9.79, 1.55], [1.88, 1.53, 5.54], [3.88, 8.04, 6.95], [8.63, 7.28, 2.65], [10.67, 12.1, 3.94], [0.93, 10.26, 5.99], [9.04, 8.84, 6.78], [8.97, 7.79, 10.27], [4.33, 5.26, 11.67], [10.73, 0.0, 11.53], [0.91, 5.16, 10.32], [8.9, 2.82, 7.34], [8.3, 10.56, 1.72], [0.77, 4.67, 4.14], [3.91, 3.62, 3.54], [2.1, 9.0, 9.81], [1.49, 1.62, 9.25], [11.41, 5.13, 2.17], [7.39, 4.53, 10.23], [3.0, 4.56, 7.12], [12.94, 13.24, 1.28], [2.32, 12.09, 3.23]]}}, "density": {"method": "The volume that VASP's r²SCAN+rVV10 gave after the learned potential's quench.", "known_error": "It was about 4% under the measured density in 32 chalcogenide glasses and films.", "g_per_cm3": 3.6}, "thermal_conductivity": {"method": "Calculated by the harmonic theory of Allen and Feldman, in r²SCAN+rVV10 without spin, by our plane-wave PAW DFT code. That relaxed the cell's atoms again at its volume, to 0.003 eV/Å, and found its force constants by perturbation theory, at 300 eV and Γ. They were interpolated to 4×4×4 wavevectors, with the long-ranged forces of the Born charges. A mode's diffusivity sums its couplings to the others by the heat flux, and we gave that sum's delta function a Gaussian's standard deviation of 0.56 meV, which is four spacings of the lower half of the modes. The modes have Bose–Einstein statistics, and the structure is frozen at every temperature. Anharmonicity, the long free paths of sound waves, any electrons' heat and a film's interfaces are left out.", "known_error": "It usually reads low, and it failed its check on changes. For about 35 chalcogenide glasses and films at room temperature, it gave a median of about 0.75 of the measured value, and 0.6 to 1.15 for eight in ten. Most bulk selenides read about 0.7, as did Ge₂Sb₂Te₅, the best-measured film, while one laboratory's films and two Te-rich glasses mostly read high. It followed the changes among bulk Ge–Ga–Se glasses, but among like tellurides it did worse than assuming none. Other temperatures are unchecked, and many such glasses soften or crystallise below 600 K.", "at_300_k_w_per_m_k": 0.256, "along_x_y_and_z_at_300_k_w_per_m_k": [0.247, 0.242, 0.279], "by_temperature_w_per_m_k": {"100 K": 0.204, "150 K": 0.231, "200 K": 0.244, "250 K": 0.252, "300 K": 0.256, "400 K": 0.261, "500 K": 0.263, "600 K": 0.265}}, "dielectric_response": {"method": "Perturbation theory in r²SCAN+rVV10 by our DFT code, on one shifted k-point, with the ions' part from the harmonic modes at Γ. One soft mode can dominate that part in a cell.", "known_error": "These weren't checked against measurements, and defect levels in a quenched cell's gap can inflate them. In 99 chalcogenide cells the electronic constant was a median 6% above that of a method in VASP, and the static one 9%. In this cell, the program warned that the k-points may be too few for this response.", "electronic_dielectric_constant": 10.2, "static_dielectric_constant": 20.5, "mean_born_charges_e": {"Ge": 2.33, "S": -2.07}}, "run_times": ["r²SCAN+rVV10 relaxation, perturbation theory with a field and Allen–Feldman sums in our DFT code (100 atoms): 544 s on 16 vCPUs (AMD EPYC)."]}